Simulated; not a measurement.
{"formula": "Cr3Rh", "space_group": "Pm-3n", "property": "surface energy and work function", "of": {"face": "(1 1 0)", "terminations": ["Rh, with Cr at 0.84 Å beneath it as cut", "Cr, with Cr at 0.85 Å and Cr at 1.69 Å beneath it as cut"]}, "method": {"name": "r²SCAN on a slab", "program": "dft", "known_error": "In our r²SCAN tests on four faces of Fe and Ni, work functions were 0.25 to 1.0 eV too low, and Fe's mean surface energy matched measurement; other magnets' are untested."}, "notes": ["The slab was started in the crystal's magnetic order, and no other was tried at the face.", "The surface stress is rough: in our test on one face of a metal, it went from 0.8 to 1.9 N/m with the mesh and the thickness.", "The moments are sizes, for each element's outermost atoms, however deep those lie. Each is within a sphere whose radius is about 0.4 of its atom's shortest bond, so a change in that bond at the face changes the value by that alone.", "The cut breaks 37.9 Cr–Rh (2.64 to 2.67 Å) and 31.6 Cr–Cr (2.37 to 2.92 Å) bonds per nm², for the two new faces together.", "The slab's two sides differ, so its energy and stress are their means, and any pair of numbers is in the order of the terminations.", "The slab is bare and stoichiometric. A learned potential (PET-OMat) chose its cut and starting positions, from which r²SCAN relaxed it, with its middle held. A reconstruction may have been missed, and no other thickness was tried.", "The remaining notes are on the crystal's structure and ground state.", "r²SCAN puts the magnetic metals Cr, Fe and Co too low in energy beside many of their compounds, so one that has been made can seem unstable, most of all where that element is among its competing phases.", "r²SCAN can give a metal moments that are too large, or that the real one lacks, and can choose the wrong order."], "caution": "The crystal's structure or ground state is in some doubt; see the notes after the results.", "values": {"mean_surface_energy_J_per_m2": 2.25, "work_function_eV": [4.21, 3.93], "mean_tensile_surface_stress_averaged_over_directions_N_per_m": 0.7, "outer_atoms_move_out_from_slab_middle_A": [{"Rh": -0.12}, {"Cr": 0.1}], "moment_within_spheres_of_topmost_atoms_μB": [{"Cr": 3.13}, {"Cr": 3.52}], "their_moment_within_spheres_in_the_crystal_μB": [{"Cr": 2.42}, {"Cr": 2.42}]}, "structure": {"cell": {"a": 4.747}, "sites": [["Cr", "6c", 0.25, 0, 0.5], ["Rh", "2a", 0, 0, 0]], "relaxed_in": "r²SCAN", "starting_structure": "a calculated one from the Materials Project", "slab": {"atoms": 32, "thickness_A": 13.5, "surface_cell": {"a": 4.75, "b": 6.68, "gamma": 89.1}}}, "ground_state": {"method": "r²SCAN", "program": "dft", "energy_above_hull_meV_per_atom": 142, "magnetic_order": "antiferromagnetic"}, "notes_on_the_results": {"notes": ["Another cut of this face gives 2.24 J/m², as the mean of its two sides.", "Another cut of this face gives 2.23 J/m².", "The remaining notes are on the crystal's structure and ground state.", "In its magnetic order, a distortion strains the crystal by up to 1.1%, which is averaged out in the structure that is given."]}, "run_times": {"this_property": ["The learned potential PET-OMat, first guess at the structure, which DFT may not use (8 atoms): 7 s on 4 vCPUs (Intel Xeon).", "The learned potential PET-OMat, screening and relaxations of candidate slabs, 3 runs (at most 96 atoms): from 46 s (1 face) to 2.5 min (8 faces) on 16 vCPUs, summing to 4.6 min.", "r²SCAN relaxation in a fixed cell, 8 runs (spin-polarised, cell with vacuum): from 15 min (32 atoms, 48 k-points, 7 steps) to 4.1 h (64 atoms, 24 k-points, 7 steps) on 16 vCPUs, summing to 8.9 h.", "r²SCAN single point, 13 runs (spin-polarised): from 97 s (8 atoms, 1,944 k-points) to 61 min (16 atoms, 1,080 k-points) on 16 vCPUs, summing to 3.7 h.", "r²SCAN single point, 2 runs (64 atoms, spin-polarised, cell with vacuum): 21 min (60 k-points) and 28 min (45 k-points) on 32 vCPUs (AMD EPYC).", "Together these used 230 vCPU-hours.", "These runs were for 8 cuts of its faces together."]}}